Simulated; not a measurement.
{"formula": "InF2", "space_group": "C2/m", "property": "lattice thermal conductivity", "of": {"temperature_K": 600}, "method": {"name": "the phonons' Boltzmann equation with three-phonon, four-phonon and isotope scattering, and wave-like tunnelling between branches, on forces from r²SCAN", "program": "The DFT code, phono3py 4.13 and FourPhonon 1.3, with our own scripts for the force constants", "known_error": "In our tests near 300 K, some in PBEsol, crystals that were too anharmonic for this method or had imaginary modes came out at 0.3 to 4 times the measured value."}, "notes": ["An element's sites are numbered in the order in which the structure lists them.", "Wavevectors q are in the reciprocal axes of the conventional cell.", "The remaining notes are on the crystal's structure and ground state.", "The gap of a halide in r²SCAN is typically 25 to 35% too narrow, by our tests."], "caution": "Some of these results are doubtful; see the notes after them.", "values": {"conductivity_W_per_m_K": null}, "structure": {"cell": {"a": 9.671, "b": 3.683, "c": 6.024, "beta": 124.11}, "sites": [["In", "4i", 0.1673, 0, 0.1858], ["F", "4i", 0.215, 0, 0.8313], ["F", "4i", 0.3701, 0, 0.5849]], "relaxed_in": "r²SCAN", "starting_structure": "a calculated one from the Alexandria database"}, "ground_state": {"method": "r²SCAN", "program": "dft", "energy_above_hull_meV_per_atom": 0, "magnetic_order": "none"}, "notes_on_the_results": {"notes": ["The conductivity isn't settled, since at 600 K the calculated widths of its phonons are on average 37.0% of their frequencies, counting none as over 100%, and we trust this perturbation theory only up to 8%. Without four-phonon scattering, whose calculated rates are unsure once they are so high, the mean width would be 21.1%. The fitted force constants give no imaginary phonon.", "The solution itself came to 0.85 W/(m K), as a mean over directions. That and the figures below may be far off, and count as no values. In our tests, crystals that were too anharmonic mostly came out at 0.4 to 0.9 times their measured conductivities, but CuI at 4 times. The force constants were fitted to the forces in 244 randomly displaced supercells, with Born charges found by perturbation theory with r²SCAN.", "By direction, the solution came to 0.66 W/(m K) along a, 0.90 along b and 0.88 along c, and its principal values are 0.66, 0.90 and 0.99. The lowest lies 1° from a.", "The heat capacity is 2.71 MJ/(m³ K). In displacements as large as classical thermal motion's, the cubic forces are 28% of the harmonic ones. The strongest bonds set that figure, which says little of a loosely held atom. Over all the modes, most of which carry little heat, the phonons' widths are on average 37.0% of their frequencies, and would be 21.1% without four-phonon scattering. Four-phonon collisions make 48% of the scattering of those that carry the heat.", "Half of the heat is carried by phonons below 45 cm⁻¹, and nine tenths below 363, in a spectrum that reaches 489. Half is carried by free paths of over 1.4 nm, in modes that hold 1.2% of the heat capacity. Half is carried by phonons that are faster than 1.9 km/s, and half by those that live longer than 0.65 ps. These medians follow whichever modes still carry the heat, so more scattering can raise them.", "By frequency, in steps of 50 cm⁻¹ from zero, the shares of the heat are 54, 14, 6, 5, 4, 3, 3, 4 and 4%, with 4% above 450. By branch, counted from the lowest at each wavevector, the first 6 carry 26, 18, 22, 3, 2 and 1%, and the other 12 together 27%.", "These are the 8 modes with the largest shares of the heat on this mesh of 2,142 wavevectors, each with its number of equivalent wavevectors, its frequency, speed and lifetime, and their joint share: branch 1 at q = (1/7, 0, 0), ×2, 10 cm⁻¹, 1.9 km/s, 36 ps, 3.5%; branch 1 at q = (1/7, 0, −1/9), ×2, 8 cm⁻¹, 1.7 km/s, 41 ps, 3.5%; branch 3 at q = (1/7, 0, 0), ×2, 19 cm⁻¹, 3.3 km/s, 8.6 ps, 2.4%; branch 3 at q = (1/7, 1/17, 0), ×4, 28 cm⁻¹, 3.8 km/s, 2.9 ps, 1.8%; branch 2 at q = (1/7, 0, 0), ×2, 11 cm⁻¹, 1.9 km/s, 19 ps, 1.7%; branch 1 at q = (1/7, 1/17, −1/9), ×4, 12 cm⁻¹, 1.8 km/s, 11 ps, 1.5%; branch 1 at q = (0, 1/17, 0), ×2, 11 cm⁻¹, 1.9 km/s, 18 ps, 1.5%; branch 1 at q = (0, 0, 1/9), ×2, 12 cm⁻¹, 1.6 km/s, 20 ps, 1.4%. The modes nearest Γ also stand for the longer waves that the mesh misses, so their shares, and those of the lowest frequencies, depend on the mesh. The four-phonon rates are sampled at random, so the lifetime and share of a mode that is scattered mostly that way can be far off.", "It would be 43% higher without four-phonon scattering, the same with one isotope of each element, and the same by relaxation times, which treat every collision as resisting the flow. Tunnelling between modes gives 64% of it, or 0.54 W/(m K), which is left out of the shares of the heat above. Our own correction for the longest sound waves, which phono3py's mesh samples poorly, gives 4% of the conductivity. In grains of 100 nm, whose walls scatter every phonon, it is 0.82 W/(m K), or 96% as much. That includes 0.54 W/(m K) of tunnelling, which was calculated again with the walls' scattering added to the modes' widths. Of the heat in those grains, tunnelling aside, half is carried below 53 cm⁻¹ and nine tenths below 377, and the lowest three branches carry 63%. With tunnelling, the conductivity within such a grain is 0.63 W/(m K) along a, 0.88 along b and 0.85 along c. Tunnelling isn't calculated again for the mean values without four-phonon scattering and with one isotope of each element, but is held at 0.54 W/(m K).", "By the fitted force constants, the lowest optical mode at Γ is 84 cm⁻¹, moving the atoms mostly along b, with 97% of its kinetic energy on In; and the lowest mode of the waves that double the cell, at q = (1, 0, 1/2), is 22 cm⁻¹, with 82% of its kinetic energy on In and 18% on F (15% on F2). Under 40 cm⁻¹ the fit can be off by tens of cm⁻¹, and can hide a weak instability. A mode can be low because its atoms are heavy, so these shares needn't show which atom is held most loosely.", "At 600 K its phonons are strongly damped. Heat then also shifts their frequencies, which is left out, and can change the value by a third or more.", "A separate calculation of its harmonic spectrum, by frozen waves, found no imaginary mode at its own wavevectors."]}, "run_times": {"this_property": ["Drawing of randomly displaced supercells: 2 s on 4 vCPUs (AMD EPYC).", "r²SCAN single point, 248 runs: from 4 s (18 atoms, 2×2×2 k-mesh) to 22 s (30 atoms, 18 k-points) on 4 vCPUs, summing to 43 min.", "r²SCAN DFPT permittivity and Born charges with their ground state (6 atoms, 192 k-points, further k-points of its own for the field's response): 18 s on 16 vCPUs (AMD EPYC).", "phono3py and FourPhonon, phonon Boltzmann transport with three-phonon scattering and randomly sampled four-phonon processes, after a fit of force constants to given forces (6 atoms, 2,142 three-phonon q-points): 6.8 min on 16 vCPUs (AMD EPYC).", "Together these used 4.8 vCPU-hours."]}}